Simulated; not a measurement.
{"formula": "Ti2InC", "space_group": "P6_3/mmc", "property": "relaxed structure and ground state", "method": {"name": "B3LYP", "program": "dft", "in_general": "The crystal is relaxed with density functional theory in a plane-wave PAW code, using B3LYP, a hybrid functional that was fitted to molecules, with a fifth of exact exchange, with spin. DFT starts from a learned potential's guess (PET-MAD or PET-OMat) where that lies near the starting structure, and from the starting structure too where the guess goes far. A few collinear magnetic orders are tried wherever a moment survives, and the relaxation keeps the starting symmetry unless such an order lowers it. All this is at 0 K, for perfectly ordered crystals, without zero-point energy, spin–orbit coupling, a Hubbard U or long-range dispersion forces. Here r²SCAN relaxes each crystal first and searches its magnetic orders. B3LYP then relaxes it again on a coarser k-mesh, and its energy is corrected to the usual mesh by the change that r²SCAN shows between the two. In HSE06, where we tested it, that leaves an error of about 2 meV per atom in an insulator, and up to 20 in a metal. Where both functionals give a crystal no moments and a gap of over 0.15 eV, and r²SCAN shows that the coarser mesh displaces its structure, that is corrected in the same way."}, "notes": ["B3LYP began from r²SCAN's result, and ran on a coarser k-mesh. Its energy is corrected to the usual mesh by the change that r²SCAN shows between the two, which in a metal leaves it uncertain by 5 to 20 meV per atom."], "structure": {"cell": {"a": 3.153, "c": 14.224}, "sites": [["Ti", "4f", "1/3", "2/3", 0.5773], ["In", "2c", "1/3", "2/3", 0.25], ["C", "2a", 0, 0, 0]], "relaxed_in": "B3LYP", "starting_structure": "a calculated one from the Materials Project", "before_relaxation": {"space_group": "P6_3/mmc", "cell": {"a": 3.136, "c": 14.131}, "sites": [["Ti", "4f", "1/3", "2/3", 0.5788], ["In", "2c", "1/3", "2/3", 0.25], ["C", "2a", 0, 0, 0]]}}, "values": {"volume_Å3_per_atom": 15.3, "density_g_per_cm3": 6.04, "band_gap_eV": 0.0, "magnetic_order": "none"}, "notes_on_the_results": {"notes": ["Relaxed Ti₂InC: space group P6_3/mmc, 8 atoms in the primitive cell, 15.30 Å³ per atom, 6.04 g/cm³", "Neighbours: Ti has 3 C at 2.13 Å, 9 Ti (3 at 2.86 and 6 at 3.15 Å) and 3 In at 3.06 Å. In has 6 Ti at 3.06 Å and 6 In at 3.15 Å [anticuboctahedron]. C has 6 Ti at 2.13 Å [CTi₆ octahedron, angles 84 to 96°].", "Formation energy: −0.733 eV per atom, from hcp Ti (space group P6_3/mmc), tetragonal In (space group I4/mmm) and graphite (space group P6_3/mmc).", "Magnetism: no moments. No lower state with moments came from a search in r²SCAN, or from a start with high spins in B3LYP.", "r²SCAN had relaxed the crystal to 15.01 Å³ per atom.", "Band gap (B3LYP): none, so it is a metal."]}, "run_times": {"this_calculation": ["r²SCAN single point, 7 runs (8 atoms): from 4 s (128 k-points) to 12 s (1,024 k-points) on 4 vCPUs, summing to 52 s.", "r²SCAN relaxation (8 atoms, 432 k-points, 5 steps): 9 s on 4 vCPUs (AMD EPYC).", "B3LYP single point, 3 runs (8 atoms, 128 k-points): from 30 s to 2.1 min (spin-polarised) on 16 vCPUs, summing to 4.5 min.", "B3LYP relaxation (8 atoms, 128 k-points, 5 steps): 66 s on 16 vCPUs (AMD EPYC).", "Together these used 93 vCPU-minutes."]}}